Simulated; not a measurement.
{"formula": "Sc3MgAg", "space_group": "Cmcm", "property": "magnetic ground state among collinear orders", "method": {"name": "r²SCAN", "program": "dft", "known_error": "On metals with no moment on V to Ni or in an f shell in our tests, it told rightly whether a magnet has a net moment or is an antiferromagnet in 4 of 7, gave moments to 7 of 18 that have no magnetic order, and made weak magnets' moments several times too large. Its competing phases and elements may have used any of our builds. Put on one zero, their energies agreed within 0.13 meV per atom in nine of ten, but about one magnetic run in fifty ended in another state."}, "notes": ["The moments are spins alone, and a site's is that within a sphere whose radius is about 0.4 of its atom's shortest bond.", "A label such as Sc1 counts that element's sites, in the structure's order.", "The polarisation is averaged over about 0.1 eV.", "r²SCAN can give a metal moments that are too large, or that the real one lacks, and can choose the wrong order."], "caution": "Some of these results are doubtful; see the notes after them.", "values": {"magnetic_order": "ferromagnetic", "kind_of_order_is_decided_in_this_method": false, "net_moment_μB_per_formula_unit": 1.59, "magnetisation_T": 0.17, "site_moments_μB": {"Sc1": 0.41, "Sc2": 0.08, "Sc3": 0.4}, "spin_polarisation_at_fermi_level_percent": 1, "list_of_orders": [{"order": "parallel spins", "energy_meV_per_magnetic_atom": 0}, {"order": "spins opposed in none of the Sc1–Sc1 pairs at 3.19 Å, none at 4.85 Å, none of the Sc3–Sc3 pairs at 4.85 Å and all of the Sc1–Sc3 pairs at 7.29 Å", "energy_meV_per_magnetic_atom": 10.0}, {"order": "spins opposed in none of the Sc1–Sc1 pairs at 3.19 Å and all at 4.85 Å (0.4 μB on only half of the Sc)", "energy_meV_per_magnetic_atom": 18.5}]}, "structure": {"cell": {"a": 4.854, "b": 18.867, "c": 4.829}, "sites": [["Sc", "4c", 0, 0.0553, 0.25], ["Sc", "4c", 0, 0.2499, 0.25], ["Sc", "4c", 0, 0.4415, 0.25], ["Mg", "4c", 0, 0.8478, 0.25], ["Ag", "4c", 0, 0.6575, 0.25]], "relaxed_in": "r²SCAN", "starting_structure": "a calculated one from the Alexandria database"}, "ground_state": {"method": "r²SCAN", "program": "dft", "energy_above_hull_meV_per_atom": 46}, "notes_on_the_results": {"notes": ["By their coarse meshes of k-points, the list's energies can be several meV off.", "The magnetic order is undecided, since the lowest states are too close to rank with confidence. One of them has opposed spins and no net moment, and the values are for another.", "This is the lowest state found from 21 collinear starts. The list's distances and energies, per magnetic atom, are from rougher runs with fewer k-points, on the structure relaxed from parallel spins. With the two compared states relaxed and with the full k-points, the best other state lies 1.6 meV per magnetic atom higher. The list leaves out further states, from +23 up. The atoms that count as magnetic here are 2/3 of the Sc.", "The best other state, which lay at +10.0 meV per magnetic atom in the rougher runs, has relaxed into a structure that differs from the ground state's by a strain of up to 3.0% and shifts of up to 0.04 Å. A start with parallel spins that is relaxed from there reaches no clearly lower form."]}}